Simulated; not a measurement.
{"formula": "Sc2Rh5In", "space_group": "Pbam", "property": "electric field gradients and quadrupole couplings", "method": {"name": "r²SCAN", "program": "dft", "known_error": "In our tests on 74 crystals, 83 quadrupole couplings of various elements lay typically 10% from the measured ones, and within 25% four times in five, though small ones can be far off."}, "notes": ["The gradients are for atoms at rest. Vzz is the tensor's principal value of largest size. A coupling is the size of eQVzz/h, for the isotope's tabulated quadrupole moment Q (Stone, IAEA, INDC(NDS)-0833, 2021). A site's number counts its element's sites in the structure's order.", "Spin–orbit coupling is left out, which can move the gradients at and beside In. In our tests it moved some heavy elements' by next to nothing, and Bi's in Bi₂Se₃ by over half."], "caution": "Some of these results are doubtful; see the notes after them.", "values": {"sites": {"Sc": {"Vzz_1e21_V_per_m2": -0.44, "asymmetry": 0.27, "isotope": "45Sc", "quadrupole_coupling_size_MHz": 2.34, "highest_NQR_line_MHz": 0.497}, "Rh1": {"Vzz_1e21_V_per_m2": -5.41, "asymmetry": 0.52}, "Rh2": {"Vzz_1e21_V_per_m2": -6.32, "asymmetry": 0.14}, "Rh3": {"Vzz_1e21_V_per_m2": -5.67, "asymmetry": 0.76}, "In": {"Vzz_1e21_V_per_m2": 4.36, "asymmetry": 0.31, "Vzz_axis": "at 81° to its shortest bond (to Rh)", "isotope": "115In", "quadrupole_coupling_size_MHz": 81.4, "highest_NQR_line_MHz": 13.5}}}, "structure": {"cell": {"a": 5.506, "b": 10.973, "c": 4.133}, "sites": [["Sc", "4g", 0.1937, 0.1386, 0], ["Rh", "2b", 0, 0, 0.5], ["Rh", "4g", 0.2097, 0.3819, 0], ["Rh", "4h", 0.0528, 0.7556, 0.5], ["In", "2d", 0, 0.5, 0.5]], "relaxed_in": "r²SCAN", "starting_structure": "a calculated one from the Alexandria database"}, "ground_state": {"method": "r²SCAN", "program": "dft", "energy_above_hull_meV_per_atom": 50, "magnetic_order": "none"}, "notes_on_the_results": {"notes": ["By Löwdin's projections, In's p orbital along the axis of Vzz holds 0.81 electrons, and the two across it 0.82 each on average. These counts move charge from anions to cations, so they compare only between sites with like neighbours, and to about 0.03 electron. In our tests an imbalance of under 0.2 electron followed the gradient poorly.", "At Sc, Rh1, Rh2 and Rh3, a coarser mesh of k-points may change the gradient by up to a quarter, or by 0.04 × 10²¹ V/m² where it is small."]}, "run_times": {"this_property": ["r²SCAN single point with electric field gradients, 2 runs (16 atoms): 13 s (378 k-points) and 25 s (704 k-points) on 16 vCPUs (Intel Xeon).", "r²SCAN single point (16 atoms, 378 k-points): 34 s on 16 vCPUs (Intel Xeon).", "Together these used 19 vCPU-minutes."]}}